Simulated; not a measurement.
{"formula": "Sr2LaGaO5", "space_group": "Fmmm", "property": "point defect", "of": {"defect": "Si on Ga's site"}, "method": {"name": "r²SCAN supercell at one k-point, searched from several starting structures in PBEsol, corrected for its size, and set against HSE06's band edges", "program": "VASP 6.6.1, with our DFT code for the band edges and the permittivity, and pydefect 0.10.1 for the correction"}, "notes": ["Charges from +1 to −3 were calculated, in a supercell of 72 atoms whose images lie 9.7 Å apart. There, at one mean-value k-point, away from Γ, VASP relaxed 18 defect structures with PBEsol, and then, with r²SCAN, the best at each charge that the defect held. A relaxation stops, often at its first step in the second functional, once it is predicted to gain under 4 meV more in the first or 8 meV in the second, and that gain is counted. One that runs out of steps may have up to 50 meV left. The size correction (after Kumagai and Oba) uses a static permittivity of 36 to 53 by axis.", "Only the nearest neighbours are listed, so longer bonds may be left out.", "The remaining notes are on the crystal's structure and ground state.", "The gap in r²SCAN is typically 20 to 30% too narrow, by our tests."], "caution": "Some of these results are doubtful; see the notes after them.", "values": {"stable_charges": null, "transition_levels": null, "formation_energy_with_fermi_level_at_valence_band_top_eV": null, "formation_energy_with_fermi_level_in_mid_gap_eV": null}, "structure": {"cell": {"a": 9.583, "b": 9.702, "c": 11.353}, "sites": [["Sr", "8f", 0.25, 0.25, 0.25], ["Sr", "8g", 0.1734, 0, 0], ["La", "8h", 0, 0.3208, 0], ["Ga", "8i", 0, 0, 0.2486], ["O", "8e", 0.25, 0.25, 0], ["O", "16m", 0, 0.1474, 0.1463], ["O", "16n", 0.1429, 0, 0.356]], "relaxed_in": "r²SCAN", "starting_structure": "a calculated one from the Materials Project"}, "ground_state": {"method": "r²SCAN", "program": "our DFT code", "energy_above_hull_meV_per_atom": 4, "magnetic_order": "none"}, "notes_on_the_results": {"notes": ["The band edges are HSE06's, by our DFT code, 5.0 eV apart. Aligned by the mean electrostatic potential, HSE06's valence-band top lies 0.73 eV below r²SCAN's, and its conduction-band bottom 0.28 eV above r²SCAN's, whose gap is 3.98 eV with the supercell's settings. Unless it is said below, a deep level stays put while those edges move, so its depth changes by that edge's shift.", "The defect's levels aren't settled, since at a charge of −3 the whole cell rearranged. Started from the same rearrangement, the perfect supercell gains nothing that matters in PBEsol, so the rearrangement is the defect's own, and reaches too far for this cell.", "The study goes on without counting those runs of the defect, so none of the numbers below is settled. That leaves no calculated state at a charge of −3, though one there may be stable. It may lie far lower, so any formation energy below may be far too high, and any charge beyond those that were calculated is a guess. As the Fermi level rises through the gap, the defect's charge goes from +1 to 0, then −1, then −2. (+1/0) lies 4.10 eV above the valence-band top and 0.89 eV below the conduction-band bottom: its electron traps itself on a pair of La that were 3.46 Å apart. That comes from the closed shell's own orbital, counted from the band edge, which avoids the self-interaction that spreads such a carrier. This level moves with that edge, so HSE06's shift is no part of its depth. (0/−1) isn't settled: it comes out 4.48 eV above the valence-band top and 0.51 eV below the conduction-band bottom, but would move towards the trapped electron's level by as much as that one is too deep. The crossing (+1/−1) doesn't depend on that, and lies 4.29 eV above the valence-band top. (−1/−2) lies 4.53 eV above the valence-band top and 0.46 eV below the conduction-band bottom. A missing state could only deepen the donor level.", "At a charge of +1, it has 4 O at 1.64 Å, where Ga had 4 O at 1.84 Å. At a charge of −1, it has 4 O at 1.64 Å, where Ga had 4 O at 1.84 Å, and 2 O atoms have moved 0.6 to 0.7 Å towards the defect's site. At a charge of −2, with one unpaired electron and 61% of the atoms' spin on one Ga, one La and one O, it has 4 O at 1.64 Å, where Ga had 4 O at 1.84 Å, and 2 O atoms have moved 0.6 to 0.8 Å towards the defect's site. At a charge of 0 the defect has the trapped electron. It is shared by two La, which close from 3.46 to 3.33 Å and hold 43% of its orbital each.", "Formation energy, not settled: 0.25 eV with the Fermi level in mid-gap (−2.25 eV at the valence-band top and 0.88 eV at the conduction-band bottom), under the conditions of growth that favour the defect most, with chemical potentials, counted from the elements at 0 K, of −3.55 eV for Si and −0.06 eV for Ga, in equilibrium with solid SrO from the Materials Project, solid SrLaGaO₄ from the Materials Project, solid SrGa₄ from the Materials Project, solid La₃GaO₆ from the Materials Project and solid Sr₂SiO₄ from the Materials Project. Where the energy is below zero, the defect would form until it had moved the Fermi level. These energies put the crystal 4 meV per atom above its competing phases of other formulas, which is within the functional's error, so it is taken as level with them, which narrows the chemical potentials' range or fixes them.", "At a charge of 0 the defect can capture a hole from the valence-band top, which frees 4.10 eV. Its luminescence isn't settled, since its levels aren't, so these numbers are only for information. The atoms then move, by 1.8 amu^½ Å in mass-weighted distance, and give 0.84 eV to phonons, so the emission peaks at 3.26 eV. Of that relaxation, 0.41 eV is the correction for the cell's size, mostly for the ions' polarisation beyond it. The motion and its forces are only those within the cell. By the forces that set off that motion, the phonons' mean energy is 55 meV, and so the Huang–Rhys factor is 15. That makes the band 0.51 eV wide at half its height in the cold, and 0.57 eV at 300 K. The two states' parabolas cross 3.2 eV up, which is the classical barrier to capture without light. Any error in HSE06's gap passes into these energies.", "At a charge of −3 at least one starting structure didn't settle, or rearranged the whole cell, and is left out. Much of the conduction-band bottom lies on La, whose 4f levels r²SCAN misplaces, so the defect's levels are less sure than usual.", "These further numbers aren't settled. A state at a charge of −3 isn't counted, since the whole cell rearranged. If it is counted, then by r²SCAN's own states, at +1, 0, −1, −2 and −3, without the trapped one, (+1/−3) lies 0.70 eV below the conduction-band bottom."], "on_the_method": {"known_error": "Twenty donors' levels were 0.15 eV from measured ones on average, but the seven deeper than 0.1 eV were 0.4 off and the worst 1.4; formation energies were 0.5 eV off for Schottky and Frenkel pairs, nearly all in halides, and a like calculation of neutral oxygen vacancies was 0.8 eV off."}}, "run_times": {"this_property": ["Our DFT code, r²SCAN single point (18 atoms, 32 k-points): 14 s on 4 vCPUs (Intel Xeon).", "Our DFT code, HSE06 single point with band energies (18 atoms, 3×3×3 k-mesh, bands at 2 k-points): 72 s on 16 vCPUs (Intel Xeon).", "Our DFT code, r²SCAN single point with band energies (18 atoms, 75 k-points, bands at 4 k-points): 26 s on 4 vCPUs (Intel Xeon).", "Our DFT code, r²SCAN DFPT Γ-point phonons, permittivity and Born charges with their ground state (18 atoms, 32 k-points, further k-points of its own for the field's response): 35 s on 16 vCPUs (AMD EPYC).", "pydefect, finite-size charge corrections, 26 runs: 2 to 4 s each on 4 vCPUs (Intel Xeon), summing to 57 s.", "Its runs, timed or not, include those on the perfect crystal, and any on an element, but not those behind its hull of competing phases."]}}